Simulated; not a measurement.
{"formula": "SrCu2GeS4", "space_group": "I-42m", "property": "band gap", "method": {"name": "HSE06, without phonons or spin–orbit coupling, but for the values that name the coupling", "program": "dft", "known_error": "In our tests on 80 compounds of Cu or Ag, HSE06 missed the measured gap by 0.35 eV on average, and was usually too narrow."}, "notes": ["Coordinates of k are in the reciprocal axes of the conventional cell."], "structure": {"cell": {"a": 6.269, "c": 8.293}, "sites": [["Sr", "2a", 0, 0, 0], ["Cu", "4d", 0, 0.5, 0.25], ["Ge", "2b", 0, 0, 0.5], ["S", "8i", 0.201, 0.201, 0.3407]], "relaxed_in": "r²SCAN", "starting_structure": "a calculated one from the Materials Project"}, "values": {"band_gap_eV": 1.97, "gap_type": "direct", "valence_top_at": "zone-boundary point k = (0, 0, 1)", "conduction_bottom_at": "zone-boundary point k = (0, 0, 1)", "least_direct_gap_eV": 1.97, "band_gap_with_spin_orbit_eV": 1.97}, "measured": ["Measured on Cu2SrGeS4 (trigonal): band gap 2.8 eV."], "ground_state": {"method": "r²SCAN", "program": "dft", "energy_above_hull_meV_per_atom": 48, "band_gap_eV": 1.13, "magnetic_order": "none"}, "notes_on_the_results": {"notes": ["Spin–orbit coupling doesn't change the gap in r²SCAN on this structure, and so is taken not to change HSE06's.", "The remaining notes are on the crystal's structure and ground state.", "The crystal lies 48 meV per atom above another structure of this formula, one from the Materials Project in space group P3_221."]}, "run_times": {"this_property": ["HSE06 single point with band energies (8 atoms, 5×5×5 k-mesh, bands at 4 k-points): 31 s on 16 vCPUs (Intel Xeon Platinum 8488C).", "r²SCAN+SOC single point with band energies (8 atoms, 75 k-points, with a search for the band edges over many further k-points): 10 s on 16 vCPUs (AMD EPYC).", "Together these used 11 vCPU-minutes.", "Of these, the runs added for a study of the band edges with spin–orbit coupling (methods run: r²SCAN+SOC) used 2.7 vCPU-minutes.", "A calculation may also rest on runs that weren't added for it."]}}